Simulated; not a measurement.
{"title": "Ligand's swap with surface hydrogen, on Ge(100)-(2×1), with one H on each dimer atom: TiCl₄ swaps Cl for the hydrogen of Ge–H", "sort": "ligand's swap with surface hydrogen", "process": "Steps of this sort occur in area-selective deposition. These molecules and this surface are one of many combinations that were calculated for comparison, and need not be a working process.", "equation": "Ge–H* + TiCl₄ → Ge–Cl* + TiHCl₃", "notation": "A star marks what is bound to the surface.", "surface": "Ge(100)-(2×1), with one H on each dimer atom", "molecules": ["TiCl₄, titanium tetrachloride"], "series": [{"series": "on several surfaces: TiCl₄ swaps Cl for the hydrogen of X–H", "what_changes": "the surface", "here": "Ge(100)-(2×1), with one H on each dimer atom"}, {"series": "on Ge(100)-(2×1), with one H on each dimer atom: MCl₄ swaps Cl for the hydrogen of Ge–H", "what_changes": "the central atom M", "here": "Ti"}, {"series": "on Ge(100)-(2×1), with one H on each dimer atom: TiL₄ swaps L for the hydrogen of Ge–H", "what_changes": "the ligand L", "here": "Cl"}], "method": {"slab": "The slab was cut from the bulk crystal, with 7 atomic layers and an H-capped back. The lowest 2 layers and their H are held. The cell has r²SCAN+rVV10's own lattice constants. For this record DFT relaxed all but the 32 held atoms of the slab's 80 (Ge₅₆H₂₄), in a periodic cell of 11.31 by 11.31 Å at 90° (1.28 nm²) that is 27.5 Å high.", "dft": "Plane-wave PAW DFT in our DFT code, with a cutoff of 510 eV (around which the plane waves fade out), a 2×2 mesh of k-points shifted from Γ by 0.5 and 0.5 of a step, Gaussian smearing of 0.01 eV and a dipole correction. Each gas is one molecule in a box, at the same cutoff. Structures were converged on r²SCAN+rVV10's own forces, to 0.03 eV/Å unless a doubt says otherwise, by our optimiser, in which a learned potential only chooses the next point. Each energy is then a single point with a search for lower electronic states, magnetic ones included. The values in HSE06-D3(BJ), rev-vdW-DF2 and RPBE are such single points on r²SCAN+rVV10's structures, and not those methods' own minima or saddles. RPBE has no dispersion term, so can put a state that dispersion binds, as it does a large adsorbed molecule, far too high.", "search": "Paths were searched with the potential PET-MAD (PET-MAD-S 1.6, learned from r²SCAN without spin), with D3(BJ) added. From 2 choices of reacting atoms it relaxed 222 poses with the bonds half made, tried to climb from 32 of them to saddles, and drove the bonds from 20 other starts, and found 50 paths, repeats included. A second learned potential made 152 further searches for saddles and relaxed 200 poses of the adsorbed gas. 5 of the lowest paths were then tried in DFT. The record gives one that runs downhill from the gas if there is one, and otherwise the lowest, preferring those without side reactions. Each saddle has a negative curvature in DFT, and was followed down on both sides. A lower path, or another reaction altogether, may exist. Any barrier between the gas and the path's start wasn't searched for in DFT.", "clusters": "A value “on a cluster” is the slab's in HSE06-D3(BJ), plus the named method's less HSE06-D3(BJ)'s on H10Cl4Ge4Ti, which is cut from each structure around the reacting atoms, with H on its 8 cut bonds. A gas is its own cluster. Those runs are our DFT code's, all-electron and scalar-relativistic, with the functionals in x2c-TZVPPall with added diffuse functions, and with no counterpoise correction. Whatever the cluster leaves out, such as most of a molecule's binding by dispersion, stays the hybrid's. As a test of the cut, the change from r²SCAN+rVV10 to HSE06-D3(BJ) in the barrier differs by 0.02 eV between cluster and slab, or 2% of that value.", "zero_point_terms": "They are harmonic, from the vibrations of 11 atoms at and around the reacting bonds, with all the others held. Each is for r²SCAN+rVV10's own states, and needn't suit a method whose value is between others.", "warnings": "The optimiser's points go through the program's interface for dynamics, which can warn of a trajectory's energy whenever the search jumps to an unrelated structure. A real change of electronic state at a given structure shows against its single point, and is then listed as a doubt."}, "known_errors": ["This sort of step hasn't been checked against measurements. Where 17 of our saddles' energies from the gas were set against experiments, mostly for small molecules on silicon and metals, r²SCAN+rVV10 was off by 0.38 eV on average (70% of their mean size), and too low in 16. On the same structures the error was 0.30 eV (55%) in rev-vdW-DF2, 0.28 eV (51%) in RPBE.", "In 97 random steps of this kind, searched with one potential, a second search with twice the tries found a path more than 0.1 eV lower, or one with no barrier, in 16, where barriers averaged 0.9 eV. Three slower ones hadn't ended, and neither search can find a mechanism that wasn't among its routes.", "On our structures, mostly of non-metals, VASP's single points repeated 133 of r²SCAN+rVV10's barriers to 0.008 eV on average (1% of their mean size), and 159 reaction energies to 0.012 eV (1%). A finer k-mesh moved such values by under 0.01 eV on average (under 1%), and by 0.17 eV at most.", "Energies are electronic ones, extrapolated to no smearing, with no zero-point, thermal or entropy terms and no spin–orbit coupling. They hold for this slab and coverage, and the slab's size wasn't varied for this case."], "reacting_bonds": {"site_and_mechanism": "at a GeH bonded to three Ge", "bonds_to_form": ["Ge50–Cl83", "Ti81–H74"], "bonds_to_break": ["Ge50–H74"], "bonds_free_to_break_or_stay": ["Ti81–Cl83"]}, "outcome": "One saddle was found on the path. The path's largest rise is from the adsorbed complex to the products apart.", "values": [{"quantity": "barrier", "definition": "The energy of the saddle less that of the adsorbed complex. The path itself starts 0.07 eV above the latter, and no barrier between those two was calculated.", "eV": {"r²SCAN+rVV10": 1.12, "HSE06-D3(BJ)": 1.07, "rev-vdW-DF2": 1.01, "RPBE": 0.96, "ωB97M-V on a cluster": 1.15}, "agreement": "The slab's 3 methods with dispersion span 0.11 eV, or 10% of r²SCAN+rVV10's value.", "zero_point_term_to_add_eV": {"r²SCAN+rVV10": -0.02}}, {"quantity": "saddle's energy from the gas", "definition": "The energy of the saddle less that of the reactants apart. It's negative where the saddle lies below the gas's level.", "eV": {"r²SCAN+rVV10": 0.7, "HSE06-D3(BJ)": 0.43, "rev-vdW-DF2": 0.66, "RPBE": 1.47, "ωB97M-V on a cluster": 0.55}, "agreement": "The slab's 3 methods with dispersion agree on the sign, and span 0.27 eV, or 39% of r²SCAN+rVV10's value. RPBE, without dispersion, has the same sign as r²SCAN+rVV10.", "zero_point_term_to_add_eV": {"r²SCAN+rVV10": -0.01}}, {"quantity": "reverse barrier", "definition": "The energy of the saddle less that of the path's end.", "eV": {"r²SCAN+rVV10": 0.08, "HSE06-D3(BJ)": 0.11, "rev-vdW-DF2": 0.05, "RPBE": 0.14, "ωB97M-V on a cluster": 0.27}, "agreement": "The slab's 3 methods with dispersion span 0.06 eV.", "zero_point_term_to_add_eV": {"r²SCAN+rVV10": 0.0}}, {"quantity": "largest rise", "definition": "Each method's own largest rise from one state to a later one, between the reactants and the products, among the states that it calculated. In r²SCAN+rVV10 it's from the adsorbed complex to the products apart.", "eV": {"r²SCAN+rVV10": 1.6, "HSE06-D3(BJ)": 1.64, "rev-vdW-DF2": 1.45, "RPBE": 1.47, "ωB97M-V on a cluster": 1.49}, "agreement": "The slab's 3 methods with dispersion span 0.19 eV, or 12% of r²SCAN+rVV10's value.", "zero_point_term_to_add_eV": {"r²SCAN+rVV10": -0.05}}, {"quantity": "adsorption energy", "definition": "The energy of the adsorbed complex less that of the reactants apart. It's negative where the gas binds, before it reacts. Only places near the reacting sites were searched.", "eV": {"r²SCAN+rVV10": -0.43, "HSE06-D3(BJ)": -0.64, "rev-vdW-DF2": -0.35, "RPBE": 0.5, "ωB97M-V on a cluster": -0.6}, "agreement": "The slab's 3 methods with dispersion agree on the sign, and span 0.29 eV, or 67% of r²SCAN+rVV10's value. RPBE, without dispersion, has the opposite sign to r²SCAN+rVV10.", "zero_point_term_to_add_eV": {"r²SCAN+rVV10": 0.01}}, {"quantity": "reaction energy", "definition": "The energy of the products apart less that of the reactants apart. It's negative where the step releases energy. The surface after was relaxed from this path's end, and may not be in its lowest form.", "eV": {"r²SCAN+rVV10": 1.17, "HSE06-D3(BJ)": 1.0, "rev-vdW-DF2": 1.09, "RPBE": 1.12, "ωB97M-V on a cluster": 0.89}, "agreement": "The slab's 3 methods with dispersion agree on the sign, and span 0.17 eV, or 15% of r²SCAN+rVV10's value. RPBE, without dispersion, has the same sign as r²SCAN+rVV10.", "zero_point_term_to_add_eV": {"r²SCAN+rVV10": -0.04}}, {"quantity": "reaction energy before anything leaves", "definition": "The energy of the path's end less that of the reactants apart.", "eV": {"r²SCAN+rVV10": 0.61, "HSE06-D3(BJ)": 0.32, "rev-vdW-DF2": 0.61, "RPBE": 1.32, "ωB97M-V on a cluster": 0.29}, "agreement": "The slab's 3 methods with dispersion agree on the sign, and span 0.29 eV, or 48% of r²SCAN+rVV10's value. RPBE, without dispersion, has the same sign as r²SCAN+rVV10.", "zero_point_term_to_add_eV": {"r²SCAN+rVV10": 0.0}}, {"quantity": "desorption energy of what leaves", "definition": "The energy of the products apart less that of the path's end. It includes the surface's relaxation afterwards, and no barrier to it was searched for.", "eV": {"r²SCAN+rVV10": 0.55, "HSE06-D3(BJ)": 0.68, "rev-vdW-DF2": 0.48, "RPBE": -0.2, "ωB97M-V on a cluster": 0.6}, "agreement": "The slab's 3 methods with dispersion agree on the sign, and span 0.20 eV, or 36% of r²SCAN+rVV10's value. RPBE, without dispersion, has the opposite sign to r²SCAN+rVV10.", "zero_point_term_to_add_eV": {"r²SCAN+rVV10": -0.03}}], "rate_constants": {"about": "log₁₀ of rates in s⁻¹ over one saddle at one site, by harmonic transition-state theory. Each takes its method's energies, and r²SCAN+rVV10's quantum vibrations of the atoms that the zero-point terms cover, with those under 50 cm⁻¹ raised to that. The spread is that of the methods with dispersion. It isn't the whole error, since tunnelling, other paths, anharmonic motion and the other atoms' entropy are left out. None is given where a barrier is too low for the theory, or from a molecule that the method binds by under 3kT. They haven't been checked against measurements, and aren't rates of growth or etching.", "tables": [{"of": "From the gas over the saddle. It's for a free site and an ideal gas at 1 Torr, and holds while adsorbed molecules mostly desorb again. None is given where they would mostly fill the site. The products lie above this saddle, so the whole step can be far slower.", "rates": [{"celsius": 100, "log10_per_second": {"r²SCAN+rVV10": -8.9, "HSE06-D3(BJ)": -5.3, "rev-vdW-DF2": -8.3, "RPBE": -19.3, "ωB97M-V on a cluster": -7.0}, "spread_in_decades": 3.6}, {"celsius": 200, "log10_per_second": {"r²SCAN+rVV10": -6.7, "HSE06-D3(BJ)": -3.9, "rev-vdW-DF2": -6.3, "RPBE": -15.0, "ωB97M-V on a cluster": -5.2}, "spread_in_decades": 2.8}, {"celsius": 300, "log10_per_second": {"r²SCAN+rVV10": -5.3, "HSE06-D3(BJ)": -3.0, "rev-vdW-DF2": -5.0, "RPBE": -12.1, "ωB97M-V on a cluster": -4.1}, "spread_in_decades": 2.3}, {"celsius": 400, "log10_per_second": {"r²SCAN+rVV10": -4.3, "HSE06-D3(BJ)": -2.3, "rev-vdW-DF2": -4.0, "RPBE": -10.1, "ωB97M-V on a cluster": -3.2}, "spread_in_decades": 2.0}]}, {"of": "From the adsorbed complex over the saddle. The molecule can desorb instead, so this doesn't rank gases by how readily they react. The products lie above this saddle, so the whole step can be far slower.", "rates": [{"celsius": 100, "log10_per_second": {"r²SCAN+rVV10": -2.8, "HSE06-D3(BJ)": -2.0, "rev-vdW-DF2": -1.2, "RPBE": null, "ωB97M-V on a cluster": -3.1}, "spread_in_decades": 1.9}, {"celsius": 200, "log10_per_second": {"r²SCAN+rVV10": 0.4, "HSE06-D3(BJ)": 1.0, "rev-vdW-DF2": 1.6, "RPBE": null, "ωB97M-V on a cluster": 0.1}, "spread_in_decades": 1.5}, {"celsius": 300, "log10_per_second": {"r²SCAN+rVV10": 2.4, "HSE06-D3(BJ)": 2.9, "rev-vdW-DF2": 3.5, "RPBE": null, "ωB97M-V on a cluster": 2.2}, "spread_in_decades": 1.3}, {"celsius": 400, "log10_per_second": {"r²SCAN+rVV10": 3.9, "HSE06-D3(BJ)": 4.3, "rev-vdW-DF2": 4.7, "RPBE": null, "ωB97M-V on a cluster": 3.7}, "spread_in_decades": 1.0}]}, {"of": "Backwards from the path's end over the saddle. The molecule can desorb instead, so this doesn't rank gases by how readily they react.", "rates": [{"celsius": 100, "log10_per_second": {"r²SCAN+rVV10": 11.2, "HSE06-D3(BJ)": 10.8, "rev-vdW-DF2": 11.7, "RPBE": null, "ωB97M-V on a cluster": 8.7}, "spread_in_decades": 3.0}, {"celsius": 200, "log10_per_second": {"r²SCAN+rVV10": 11.4, "HSE06-D3(BJ)": 11.1, "rev-vdW-DF2": 11.8, "RPBE": null, "ωB97M-V on a cluster": 9.5}, "spread_in_decades": 2.3}, {"celsius": 300, "log10_per_second": {"r²SCAN+rVV10": 11.6, "HSE06-D3(BJ)": 11.3, "rev-vdW-DF2": 11.9, "RPBE": null, "ωB97M-V on a cluster": 10.0}, "spread_in_decades": 1.9}, {"celsius": 400, "log10_per_second": {"r²SCAN+rVV10": 11.7, "HSE06-D3(BJ)": 11.5, "rev-vdW-DF2": 11.9, "RPBE": null, "ωB97M-V on a cluster": 10.3}, "spread_in_decades": 1.6}]}]}, "notes": ["A separate search over sites and conformers found no product of this equation alone that lies more than 0.05 eV below this path's."], "states": {"about": "All of these are r²SCAN+rVV10's, unless a key names another method. An atom's number is its place in the cell, and a bonded neighbour is any atom within about 1.3 times the sum of the covalent radii, which at a saddle can be a mere contact. Energies count from the surface before the step, with any arriving gas far away. An imaginary wavenumber is from DFT's curvature along a direction that the optimiser's model gave, so its size is a lower limit. Stiff vibrations are the harmonic ones above 1300 cm⁻¹, of the atoms around the reacting bonds alone. Bader's charges are left out where their basins were doubtful, and on a slab with covalent bonds between like atoms, where their signs can mislead. Löwdin's are on another scale, and are too positive by the electrons that their orbitals miss, as their mean shows. A slab's gap and edges are those of the whole thin slab at its k-points, surface states and underside included, so they aren't the material's own. Those points omit Γ, so they can overstate even the slab's gap, and serve only to compare states. Where a molecule has no bound empty level, its LUMO is a state of its box. The dipole is the whole cell's, and is positive where its positive end is on top.", "in_order": [{"state": "the surface before the step", "is": "a minimum", "lengths_Å": {"Ge50–H74": 1.54}, "stiff_vibrations_per_cm": [2048, 2056], "bonded_neighbours_Å": {"Ge50": "H74 1.54, Ge42 2.45, Ge47 2.45, Ge53 2.50", "H74": "Ge50 1.54"}, "loewdin_charges_e": {"Ge50": 0.1, "H74": -0.02, "mean of all atoms": 0.03}, "gap_eV": {"r²SCAN+rVV10": 1.39, "HSE06-D3(BJ)": 1.79}, "band_edges_from_the_vacuum_eV": {"r²SCAN+rVV10": {"highest_filled": -4.93, "lowest_empty": -3.54}, "HSE06-D3(BJ)": {"highest_filled": -5.11, "lowest_empty": -3.32}}, "dipole_e_Å": -0.01}, {"state": "the arriving gas", "is": "a molecule of TiCl₄", "lengths_Å": {"Ti81–Cl83": 2.17}, "bonded_neighbours_Å": {"Ti81": "Cl85 2.17, Cl83 2.17, Cl84 2.17, Cl82 2.17", "Cl83": "Ti81 2.17"}, "loewdin_charges_e": {"Ti81": 1.12, "Cl83": -0.24, "mean of all atoms": 0.03}, "homo_lumo_gap_eV": {"r²SCAN+rVV10": 4.07, "HSE06-D3(BJ)": 5.11}}, {"state": "the adsorbed complex", "is": "a minimum off the path, the lowest that was found with the gas whole, which may lie at another site", "energy_eV": -0.43, "lengths_Å": {"Ti81–Cl83": 2.19, "Ti81–H75": 2.88, "Ti81–H74": 2.89}, "stiff_vibrations_per_cm": [2049, 2056], "bonded_neighbours_Å": {"H74": "Ge50 1.54", "H75": "Ge51 1.54", "Ti81": "Cl82 2.17, Cl85 2.17, Cl83 2.19, Cl84 2.19", "Cl83": "Ti81 2.19"}, "loewdin_charges_e": {"H74": -0.05, "H75": -0.06, "Ti81": 1.11, "Cl83": -0.25, "mean of all atoms": 0.03}, "gap_eV": {"r²SCAN+rVV10": 0.46, "HSE06-D3(BJ)": 1.04}, "dipole_e_Å": -0.09}, {"state": "the path's start", "is": "a minimum", "energy_eV": -0.36, "lengths_Å": {"Ge50–Cl83": 3.81, "Ti81–H74": 2.35, "Ge50–H74": 1.55, "Ti81–Cl83": 2.19}}, {"state": "the saddle", "is": "a saddle", "energy_eV": 0.7, "lengths_Å": {"Ge50–Cl83": 2.39, "Ti81–H74": 1.74, "Ge50–H74": 2.04, "Ti81–Cl83": 2.48}, "angles_deg": {"H74–Ge50–Cl83": 70, "Ti81–Cl83–Ge50": 85, "Ge50–H74–Ti81": 121, "Cl83–Ti81–H74": 72}, "imaginary_wavenumber_per_cm": 53, "stiff_vibrations_per_cm": [1514, 2087], "bonded_neighbours_Å": {"Ge50": "Cl83 2.39, Ge47 2.45, Ge42 2.48, Ge53 2.55", "H74": "Ti81 1.74", "Ti81": "H74 1.74, Cl84 2.19, Cl85 2.21, Cl82 2.21, Cl83 2.48", "Cl83": "Ge50 2.39, Ti81 2.48"}, "loewdin_charges_e": {"Ge50": 0.26, "H74": -0.2, "Ti81": 1.08, "Cl83": -0.24, "mean of all atoms": 0.03}, "gap_eV": {"r²SCAN+rVV10": 1.22, "HSE06-D3(BJ)": 1.7}, "dipole_e_Å": -0.58}, {"state": "the path's end", "is": "a minimum", "energy_eV": 0.61, "lengths_Å": {"Ge50–Cl83": 2.28, "Ti81–H74": 1.7, "Ge50–H74": 2.78, "Ti81–Cl83": 2.6}, "stiff_vibrations_per_cm": [1653, 2084], "bonded_neighbours_Å": {"Ge50": "Cl83 2.28, Ge42 2.44, Ge47 2.45, Ge53 2.51", "H74": "Ti81 1.70", "Ti81": "H74 1.70, Cl82 2.19, Cl84 2.20, Cl85 2.21, Cl83 2.60", "Cl83": "Ge50 2.28, Ti81 2.60"}, "loewdin_charges_e": {"Ge50": 0.28, "H74": -0.25, "Ti81": 1.08, "Cl83": -0.21, "mean of all atoms": 0.03}, "gap_eV": {"r²SCAN+rVV10": 1.4, "HSE06-D3(BJ)": 1.8}, "dipole_e_Å": -0.65}, {"state": "the surface after the step", "is": "a minimum", "lengths_Å": {"Ge50–Cl83": 2.19}, "stiff_vibrations_per_cm": [2065], "bonded_neighbours_Å": {"Ge50": "Cl83 2.19, Ge47 2.45, Ge42 2.45, Ge53 2.51", "Cl83": "Ge50 2.19"}, "loewdin_charges_e": {"Ge50": 0.31, "Cl83": -0.27, "mean of all atoms": 0.03}, "gap_eV": {"r²SCAN+rVV10": 1.4, "HSE06-D3(BJ)": 1.79}, "band_edges_from_the_vacuum_eV": {"r²SCAN+rVV10": {"highest_filled": -5.23, "lowest_empty": -3.83}, "HSE06-D3(BJ)": {"highest_filled": -5.42, "lowest_empty": -3.62}}, "dipole_e_Å": -0.23}, {"state": "the leaving gas", "is": "a molecule of TiHCl₃", "lengths_Å": {"Ti81–H74": 1.67}, "stiff_vibrations_per_cm": [1803], "bonded_neighbours_Å": {"H74": "Ti81 1.67", "Ti81": "H74 1.67, Cl85 2.17, Cl84 2.17, Cl82 2.17"}, "loewdin_charges_e": {"H74": -0.2, "Ti81": 1.12, "mean of all atoms": 0.03}, "homo_lumo_gap_eV": {"r²SCAN+rVV10": 4.08, "HSE06-D3(BJ)": 5.4}}]}, "structures": {"about": "Positions in Å of the reacting groups and the atoms that hold them, with the vacuum along +z. The slab is periodic in its plane, so two bonded atoms may be printed a cell apart. The minima and saddles are r²SCAN+rVV10's.", "the path's start": "Ge42 7.14 6.98 14.01; Ge47 9.99 9.83 13.99; Ge50 9.04 7.94 15.20; Ge53 10.80 6.18 15.26; H74 8.68 8.35 16.65; Ti81 7.46 8.18 18.66; Cl82 8.85 9.85 18.90; Cl83 5.86 8.55 17.21; Cl84 6.41 8.10 20.56; Cl85 8.37 6.19 18.49", "the saddle": "Ge42 7.14 6.98 13.98; Ge47 10.02 9.88 13.98; Ge50 9.06 7.98 15.18; Ge53 10.80 6.13 15.27; H74 10.22 8.62 16.73; Ti81 9.69 8.41 18.38; Cl82 11.87 8.20 18.71; Cl83 7.69 8.81 16.96; Cl84 9.19 10.14 19.64; Cl85 8.93 6.43 19.00", "the path's end": "Ge42 7.11 6.97 13.97; Ge47 10.01 9.86 13.99; Ge50 9.04 7.92 15.12; Ge53 10.81 6.15 15.26; H74 10.97 8.48 17.05; Ti81 10.42 8.25 18.65; Cl82 12.54 8.00 19.15; Cl83 8.31 8.59 17.17; Cl84 9.84 10.07 19.74; Cl85 9.55 6.33 19.29"}, "run_times": ["search for the step's paths with the learned potential PET-MAD and D3(BJ) (85 atoms): 1,420 s on 16 vCPUs (Intel Xeon).", "first guesses at the step's saddles with the learned potential PET-MAD and D3(BJ) (85 atoms): 202 s on 16 vCPUs (AMD EPYC).", "searches for saddles and their ends with a learned potential, and not DFT, 3 runs (85 atoms): 4 to 46 s each on one shared H100.", "turning groups about their bonds, with no energies: 2 s on 4 vCPUs (AMD EPYC).", "relaxations with a learned potential, and not DFT, 2 runs (80 to 85 atoms): 6 to 10 s each on one shared H100.", "checks of the proposed structures with the learned potential PET-MAD and D3(BJ), 2 runs (85 atoms): 29 to 59 s each on 8 vCPUs (AMD EPYC, Intel Xeon).", "r²SCAN+rVV10 relaxation in our DFT code, with the learned potential PET-MAD choosing the steps, 8 runs (80 to 85 atoms): 43 to 91 s each on 16 vCPUs (AMD EPYC, Intel Xeon).", "r²SCAN+rVV10 single point in our DFT code, with a search for lower electronic states, 11 runs (80 to 85 atoms): 125 to 290 s each on 16 vCPUs (AMD EPYC, AMD EPYC 9755, Intel Xeon, Intel Xeon 6975P-C).", "r²SCAN+rVV10 relaxation of a molecule in our DFT code, with the learned potential PET-MAD choosing the steps, 2 runs (5 atoms): 15 to 25 s each on 8 vCPUs (AMD EPYC).", "r²SCAN+rVV10 single point of a molecule in our DFT code, with a search for lower electronic states, 2 runs (5 atoms): 28 to 50 s each on 8 vCPUs (AMD EPYC).", "r²SCAN+rVV10 search for saddles and their ends in our DFT code, with the learned potential PET-MAD choosing the steps (85 atoms): 1,128 s on 16 vCPUs (AMD EPYC).", "search for the lowest product with the learned potential PET-MAD and D3(BJ) (85 atoms): 166 s on 16 vCPUs (Intel Xeon).", "rev-vdW-DF2 single point of a molecule in our DFT code, with a search for lower electronic states, 2 runs (5 atoms): 15 to 38 s each on 8 vCPUs (AMD EPYC).", "RPBE single point of a molecule in our DFT code, with a search for lower electronic states, 2 runs (5 atoms): 8 to 16 s each on 8 vCPUs (AMD EPYC).", "HSE06-D3(BJ) single point of a molecule in our DFT code, with a search for lower electronic states, 2 runs (5 atoms): 17 to 37 s each on 8 vCPUs (AMD EPYC).", "rev-vdW-DF2 single point in our DFT code, with a search for lower electronic states (80 atoms): 61 s on 16 vCPUs (AMD EPYC).", "RPBE single point in our DFT code, with a search for lower electronic states (80 atoms): 61 s on 16 vCPUs (AMD EPYC).", "HSE06-D3(BJ) single point in our DFT code, with a search for lower electronic states (80 atoms): 19 s on one H200.", "rev-vdW-DF2 single points on 4 structures in our DFT code, with a search for lower electronic states (85 atoms): 398 s on 16 vCPUs (AMD EPYC).", "RPBE single points on 4 structures in our DFT code, with a search for lower electronic states (85 atoms): 745 s on 16 vCPUs (Intel Xeon).", "HSE06-D3(BJ) single points on 4 structures in our DFT code, with a search for lower electronic states (85 atoms): 3,654 s on 16 vCPUs (Intel Xeon 6975P-C).", "r²SCAN+rVV10 force constants by finite differences in our DFT code, 5 runs (80 to 85 atoms): 410 to 1,456 s each on 16 vCPUs (AMD EPYC, Intel Xeon, Intel Xeon 6975P-C).", "r²SCAN+rVV10 force constants by finite differences in our DFT code, 2 runs (5 atoms): 80 to 82 s each on 8 vCPUs (AMD EPYC).", "single points of a molecule or a capped cluster in HSE06-D3(BJ), ωB97M-V, r²SCAN+rVV10, in a triple-zeta basis, in our DFT code, 7 runs (5 to 19 atoms): 7 to 45 s each on 8 vCPUs (AMD EPYC)."]}